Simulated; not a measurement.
{"formula": "CuSCN", "space_group": "R3m", "property": "point defect", "of": {"defect": "interstitial Cu"}, "method": {"name": "DD-RSH-CAM supercell at one k-point, with the atoms held where r²SCAN left them after a search in PBEsol, and corrected for its size", "program": "VASP 6.6.1, with our DFT code for the band gap and the permittivities, and pydefect 0.10.1 for the correction", "known_error": "This sort of defect wasn't checked systematically, but donors' levels deeper than 0.1 eV were 0.4 eV from measured ones on average, and anion vacancies' 0.2 eV."}, "notes": ["Charges from +3 to −3 were calculated, in a supercell of 48 atoms whose images lie 9.6 Å apart. There, at one mean-value k-point, away from Γ, VASP relaxed 14 defect structures with PBEsol, and then, with r²SCAN, the best at each charge that the defect held. A relaxation stops, often at its first step in the second functional, once it is predicted to gain under 4 meV more in the first or 8 meV in the second, and that gain is counted. One that runs out of steps may have up to 50 meV left. The size correction (after Kumagai and Oba) uses a static permittivity of 4.8 to 6.4 by axis.", "VASP then ran DD-RSH-CAM on five of the defect's structures and on the perfect cell, with the atoms held. Those are the states that were stable in r²SCAN or might become so, with any other spin that lay lowest in PBEsol but that neither of the two could hold, and the hybrid hasn't tested any other charge. The valence-band top is the perfect cell's highest level, moved by r²SCAN's step from its k-point to the true top, and the gap of 4.7 eV is DD-RSH-CAM's by our DFT code. DD-RSH-CAM's share of exact exchange falls from 100% at short range to 22% at long range, which is the inverse of the crystal's electronic permittivity, and is half way between at 0.4 Å. In our tests DD-RSH-CAM gives Cu₂O its measured gap, but makes those of CuCl, CuBr and CuI 0.5 to 0.8 eV too wide.", "Each charge's spin was chosen at a k-point that splits degenerate levels, and in PBEsol unless another came close there, so a higher one may be the true one. Only its likeliest places were calculated, so a lower one may have been missed. Only the nearest neighbours are listed, so longer bonds may be left out.", "The remaining notes are on the crystal's structure and ground state.", "r²SCAN puts Cu's and Ag's filled d levels too high, so such a compound's gap is typically 0.6 to 1.1 eV too narrow, and can close."], "caution": "Some of these results are doubtful; see the notes after them.", "structure": {"cell": {"a": 3.788, "c": 16.377}, "sites": [["Cu", "3a", 0, 0, 0], ["C", "3a", 0, 0, 0.1862], ["N", "3a", 0, 0, 0.115], ["S", "3a", 0, 0, 0.2876]], "relaxed_in": "r²SCAN", "starting_structure": "a calculated one from the Materials Project"}, "values": {"host_band_gap_eV": 4.69, "stable_charges": null, "transition_levels": [{"charges": "+1/-2", "above_valence_band_eV": null, "below_conduction_band_eV": null}]}, "ground_state": {"method": "r²SCAN", "program": "our DFT code", "energy_above_hull_meV_per_atom": 286, "magnetic_order": "none"}, "notes_on_the_results": {"notes": ["The study in r²SCAN has these doubts. The closed shell at a charge of −1 came out unstable beside a stable open one, from whose structure it wasn't started. So a lower form or spin of it may have been missed, and its energy and levels aren't settled. That charge may be the lowest in mid-gap, so the energy there isn't settled. The hybrid ran only on its structures, so a level beside a charge of −1 isn't settled here either.", "As the Fermi level rises through the gap, the defect's charge seems to go from +1 to −2. (+1/−2) isn't settled, and came out 2.49 eV above the valence-band top and 2.21 eV below the conduction-band bottom. It takes more than one electron at once (negative U), and there the charge 0 lies 1.15 eV higher and −1 lies 1.59 eV higher.", "Counting from the valence-band top, the study from r²SCAN's energies, in HSE06's gap of 3.4 eV, has (+1/−2) at 1.43 eV; (−2/−3) at 3.18 eV. That puts (+1/−2) 1.99 eV and (−2/−3) 0.24 eV below HSE06's conduction-band bottom. Not all of that study's levels are settled.", "At a charge of +1, it has 3 N at 2.04 Å. At a charge of −2, with one unpaired electron and 74% of the atoms' spin on one Cu, it has 2 C at 1.90 Å, 1 S at 2.25 Å and 2 Cu at 2.57 to 2.64 Å, and one C atom has moved 1.6 Å off its site.", "At a charge of −2, DD-RSH-CAM leaves a force of 1.6 eV/Å, net of any in the perfect cell, on an atom, so that state might gain up to some tenths of an eV by relaxing.", "At a charge of −3 at least one starting structure didn't settle, or rearranged the whole cell, and is left out. Where Cu has a partly filled d or f shell, its levels are less sure, since its structures and spins come from semilocal functionals, and a hybrid too can misplace such a shell."]}, "run_times": {"this_property": ["Our DFT code, r²SCAN DFPT permittivity and Born charges with their ground state (4 atoms, 196 k-points, further k-points of its own for the field's response): 30 s on 4 vCPUs (Intel Xeon Platinum 8375C).", "Our DFT code, RPA@r²SCAN dielectric matrix at one q-point with its ground state (4 atoms, 2×2×2 k-mesh, 609 empty bands, 150 eV screening cutoff): 11 s on 4 vCPUs (Intel Xeon).", "Our DFT code, DD-RSH-CAM single point (4 atoms, 196 k-points): 23 s on 16 vCPUs (Intel Xeon).", "Our DFT code, DD-RSH-CAM's screened stand-in single point with band energies (4 atoms, 196 k-points, bands at 1 k-point): 14 s on 16 vCPUs (AMD EPYC).", "Our DFT code, r²SCAN single point (4 atoms, 196 k-points): 5 s on 4 vCPUs (Intel Xeon Platinum 8259CL).", "Our DFT code, HSE06 single point with band energies (4 atoms, 196 k-points, bands at 1 k-point): 9 s on 16 vCPUs (AMD EPYC).", "Our DFT code, r²SCAN single point with band energies (4 atoms, 320 k-points, bands at 4 k-points): 3 s on 4 vCPUs (Intel Xeon 6975P-C).", "Our DFT code, r²SCAN DFPT Γ-point phonons, permittivity and Born charges with their ground state (4 atoms, 196 k-points, further k-points of its own for the field's response): 38 s on 4 vCPUs (Intel Xeon Platinum 8259CL).", "pydefect, finite-size charge corrections, 28 runs: 2 to 5 s each on 4 vCPUs, summing to 82 s.", "Its runs, timed or not, include those on the perfect crystal, and the semilocal search for the defect's structures."]}}